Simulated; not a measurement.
{"formula": "BaLa3(BO3)4", "space_group": "R32", "property": "lattice thermal conductivity", "of": {"temperature_K": 300}, "method": {"name": "harmonic phonons by finite displacements in r²SCAN", "program": "Our DFT code for the forces and phonopy 4.13 for the interpolation, with our own scripts for the force constants and sums", "known_error": "In our tests of r²SCAN, 11 of 136 crystals with a measured structure had an imaginary mode, and in 7 crystals whose lowest mode was at 20i to 73i cm⁻¹, VASP's lay within 9 cm⁻¹ of it."}, "notes": ["The electrons are smeared by 0.15 eV, which weakens any anomaly that comes from the Fermi surface.", "The k-points can move a metal's low modes far: in our tests a denser mesh raised one by half in one metal, and made a large imaginary one real in another.", "The spectrum is that of this magnetic state, and weak moments that the real metal lacks could hide an instability.", "The remaining notes are on the crystal's structure and ground state.", "Without a U, r²SCAN can turn an insulating oxide or halide with moments into a metal.", "r²SCAN can give a metal moments that are too large, or that the real one lacks, and can choose the wrong order."], "caution": "Some of these results are doubtful; see the notes after them.", "values": {"conductivity_W_per_m_K": null}, "structure": {"cell": {"a": 10.576, "c": 9.335}, "sites": [["Ba", "3a", 0, 0, 0], ["La", "9d", 0.5307, 0, 0], ["B", "3b", 0, 0, 0.5], ["B", "9e", 0.4672, 0, 0.5], ["O", "9e", 0.5976, 0, 0.5], ["O", "9e", 0.8695, 0, 0.5], ["O", "18f", 0.0058, 0.2039, 0.8199]], "relaxed_in": "r²SCAN", "starting_structure": "a calculated one from the Alexandria database"}, "ground_state": {"method": "r²SCAN", "program": "our DFT code", "energy_above_hull_meV_per_atom": 106, "magnetic_order": "ferromagnetic", "kind_of_order_is_decided_in_this_method": false}, "notes_on_the_results": {"notes": ["No conductivity was calculated, since the Boltzmann equation needs every phonon to be real.", "The imaginary modes weren't calculated again with more k-points, although too few can make one where the bands are steep.", "There are imaginary modes at 3 of the 4 wavevectors that were calculated. The lowest calculated mode is 53i cm⁻¹ at Γ. It has 47% of its kinetic energy on La, 37% on O and 15% on Ba. O moves furthest. So in r²SCAN the crystal would distort at 0 K, but that functional can invent such a mode in a magnetic metal. In our test it gave a stable ferromagnet (hcp Co) a mode of about 250i cm⁻¹ in two codes, where PBEsol has a real one at 266 cm⁻¹.", "The remaining notes are on the crystal's structure and ground state.", "The magnetic order is undecided, since a rougher run with opposed spins, which are slight within the atomic spheres, ended near or below parallel spins and wasn't followed up.", "The ground state's Fermi level lies about 0.2 eV below a gap of about 4.7 eV, with 1 hole between them for every 20 atoms. A functional without exact exchange, or a high symmetry, can spread out a carrier that the real crystal traps."]}, "run_times": {"this_property": ["Our DFT code, r²SCAN single point, 102 runs (spin-polarised): from 23 s (20 atoms, 144 k-points) to 2.8 min (40 atoms, 72 k-points) on 16 vCPUs, summing to 2.2 h.", "phonopy, phonon spectrum and thermal properties from given force constants (20 atoms): 2 s on 4 vCPUs (Intel Xeon).", "phonopy, phonon density of states from given force constants (20 atoms): 1 s on 4 vCPUs (Intel Xeon).", "Together these used 35 vCPU-hours."]}}